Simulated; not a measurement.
{"formula": "Ca2Cu", "space_group": "Pnma", "property": "Raman spectrum", "method": {"name": "harmonic modes at Γ, from force constants by displacements in r²SCAN+rVV10", "program": "The DFT code, with our own scripts for the modes and their symmetries", "known_error": "In our tests on 8 metals, half of 23 measured Raman lines were met within 2.1%, but three were 13 to 15% off."}, "notes": ["The lines' areas aren't calculated.", "The k-points can move a metal's low modes far: in our tests a denser mesh raised one by half in one metal, and made a large imaginary one real in another."], "caution": "Some of these results are doubtful; see the notes after them.", "values": {"lines_allowed_by_symmetry": 18, "strongest_line_cm-1": null, "strongest_line_percent_of_area": null, "strongest_line_efficiency_1e-9_per_cm_per_sr": null, "total_efficiency_1e-9_per_cm_per_sr": null, "lines": [{"frequency_cm-1": 77, "symmetry": "Ag", "kinetic_energy_and_motion": "Ca 99%"}, {"frequency_cm-1": 89, "symmetry": "B3g", "kinetic_energy_and_motion": "Ca 97%"}, {"frequency_cm-1": 90, "symmetry": "B1g", "kinetic_energy_and_motion": "Ca 99%"}, {"frequency_cm-1": 107, "symmetry": "B2g", "kinetic_energy_and_motion": "Ca 92%"}, {"frequency_cm-1": 117, "symmetry": "Ag", "kinetic_energy_and_motion": "Cu 73%, Ca 27%"}, {"frequency_cm-1": 119, "symmetry": "B2g", "kinetic_energy_and_motion": "Cu 73%, Ca 27%"}, {"frequency_cm-1": 129, "symmetry": "B2g", "kinetic_energy_and_motion": "Cu 75%, Ca 25%"}, {"frequency_cm-1": 132, "symmetry": "Ag", "kinetic_energy_and_motion": "Cu 92%"}, {"frequency_cm-1": 140, "symmetry": "Ag", "kinetic_energy_and_motion": "Ca 75%, Cu 25%"}, {"frequency_cm-1": 141, "symmetry": "B3g", "kinetic_energy_and_motion": "Ca 88%"}, {"frequency_cm-1": 147, "symmetry": "B2g", "kinetic_energy_and_motion": "Ca 65%, Cu 35%"}, {"frequency_cm-1": 148, "symmetry": "B1g", "kinetic_energy_and_motion": "Ca 79%, Cu 21%"}, {"frequency_cm-1": 158, "symmetry": "B2g", "kinetic_energy_and_motion": "Ca 92%"}, {"frequency_cm-1": 170, "symmetry": "Ag", "kinetic_energy_and_motion": "Ca 94%"}, {"frequency_cm-1": 182, "symmetry": "Ag", "kinetic_energy_and_motion": "Ca 98%"}, {"frequency_cm-1": 184, "symmetry": "B2g", "kinetic_energy_and_motion": "Ca 99%"}, {"frequency_cm-1": 189, "symmetry": "B3g", "kinetic_energy_and_motion": "Cu 86%"}, {"frequency_cm-1": 191, "symmetry": "B1g", "kinetic_energy_and_motion": "Cu 78%, Ca 22%"}], "optical_modes_by_where_symmetry_allows_them": {"Raman": "6Ag + 3B1g + 6B2g + 3B3g", "infrared": "5B1u + 2B2u + 5B3u", "neither Raman nor infrared": "3Au"}}, "structure": {"cell": {"a": 6.053, "b": 4.128, "c": 14.454}, "sites": [["Ca", "4c", 0.1326, 0.25, 0.1646], ["Ca", "4c", 0.3649, 0.25, 0.909], ["Cu", "4c", 0.3952, 0.25, 0.5152]], "relaxed_in": "r²SCAN+rVV10", "starting_structure": "a calculated one from the Materials Project"}, "ground_state": {"method": "r²SCAN+rVV10", "program": "dft", "energy_above_hull_meV_per_atom": 0, "magnetic_order": "none"}, "notes_on_the_results": {"notes": ["In r²SCAN+rVV10 the crystal has no gap, so any laser would be in resonance.", "A separate calculation of its harmonic spectrum, by frozen waves, found no imaginary mode at its own wavevectors."]}, "run_times": {"this_property": ["r²SCAN+rVV10 finite-difference Γ-point phonons with their ground state (12 atoms, 252 k-points): 11 min on 16 vCPUs (AMD EPYC)."]}}